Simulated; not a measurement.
{"formula": "Cr4PuS8", "space_group": "R-3m", "property": "magnetic ground state among collinear orders", "method": {"name": "r²SCAN", "program": "dft", "known_error": "On compounds of Ce, Yb and the actinides in our tests, it told rightly whether a magnet has a net moment or is an antiferromagnet in 29 of 41, and gave moments to 30 of 43 that have no magnetic order."}, "notes": ["The moments are spins alone, and a site's is that within a sphere whose radius is about 0.4 of its atom's shortest bond.", "A label such as Cr1 counts that element's sites, in the structure's order.", "The polarisation is averaged over about 0.1 eV.", "A partly filled 5f shell has several states in r²SCAN, and a calculation can end in one that is up to 0.1 eV per atom above the lowest, with another gap and another ranking of the magnetic orders.", "The moments on plutonium are the spins alone, without the orbital moment, which opposes the spin and is usually as large or larger. The real moments on plutonium, and their order, may be quite different, or they may vanish. With five 5f electrons plutonium's real moment is about 1 μB at most, and with six it is zero, so a larger spin here doesn't mean a larger real moment.", "Without a U, r²SCAN can turn an insulating sulfide or selenide with moments into a metal, as r²SCAN did GaV₄S₈ in our tests, though most such metals had no gap in HSE06 either.", "r²SCAN can give a metal moments that are too large, or that the real one lacks, and can choose the wrong order."], "caution": "Some of these results are doubtful; see the notes after them.", "structure": {"cell": {"a": 6.951, "c": 18.56}, "sites": [["Cr", "3a", 0, 0, 0], ["Cr", "9e", 0.5, 0, 0], ["Pu", "3b", 0, 0, 0.5], ["S", "6c", 0, 0, 0.2632], ["S", "18h", 0.1643, 0.8357, 0.0721]], "relaxed_in": "r²SCAN", "starting_structure": "a calculated one from the Alexandria database"}, "values": {"magnetic_order": "ferrimagnetic", "kind_of_order_is_decided_in_this_method": false, "net_moment_μB_per_formula_unit": 10.0, "magnetisation_T": 0.45, "site_moments_μB": {"Cr1": -2.58, "Cr2": 2.68, "Pu": 4.37, "S1": -0.07, "S2": -0.09}, "spin_polarisation_at_fermi_level_percent": 100, "whole_band_gap_of_the_insulating_spin_eV": 1.25, "with_spin_orbit": {"sizes_of_spin_moments_μB": {"Cr": {"from": 2.56, "to": 2.68}, "Pu": 4.14}, "net_spin_moment_μB_per_formula_unit": 9.85}, "without_it_on_the_same_k_points": {"sizes_of_spin_moments_μB": {"Cr": {"from": 2.58, "to": 2.68}, "Pu": 4.37}, "net_spin_moment_μB_per_formula_unit": 10.0}, "list_of_orders": [{"order": "parallel spins", "energy_meV_per_magnetic_atom": 0}, {"order": "the ground state's order (spins opposed in all of the Cr1–Cr2 pairs at 3.51 Å, none of the Cr2–Pu pairs at 3.65 Å and all of the Cr1–Pu pairs at 5.06 Å)", "energy_meV_per_magnetic_atom": 9.1}, {"order": "spins opposed in 1/3 of the Cr1–Cr2 pairs at 3.51 Å, 1/6 of the Cr2–Pu pairs at 3.65 Å and half of the Cr1–Pu pairs at 5.06 Å", "energy_meV_per_magnetic_atom": 16.2}, {"order": "Cr opposed to Pu (spins opposed in none of the Cr1–Cr2 pairs at 3.51 Å, all of the Cr2–Pu pairs at 3.65 Å and all of the Cr1–Pu pairs at 5.06 Å)", "energy_meV_per_magnetic_atom": 28}]}, "ground_state": {"method": "r²SCAN", "program": "dft", "energy_above_hull_meV_per_atom": 35}, "notes_on_the_results": {"notes": ["The values with spin–orbit coupling rest on a further run, with no atom moved and the spins started along c. All the others leave it out. A first run with the coupling lost most or all of the spin moments, or their order, so the values with it are from a repeat, which started from larger moments and ended lower in energy. A small change in an actinide's spin doesn't show that the coupling matters little.", "By their coarse meshes of k-points, the list's energies can be several meV off.", "The magnetic order is undecided, since the lowest states are too close to rank with confidence. One of them has opposed spins and no net moment, and the values are for another. Spins are opposed in all of the Cr1–Cr2 pairs at 3.48 Å and in none of the Cr2–Cr2 pairs at 3.48 Å. The pairs that S bridges at over 140° are Cr–S–Pu at 5.07 Å (173°), all opposed.", "This is the lowest state found from ten collinear starts. The list's distances and energies, per Cr or Pu atom, are from rougher runs with fewer k-points, on the structure relaxed from parallel spins. With the two compared states relaxed and with the full k-points, this state lies 13.3 meV per Cr or Pu atom below parallel spins. The list leaves out further states, from +27 up.", "This order would keep the crystal's symmetry, but gains by a distortion that changes it, to which another order led.", "A distortion to a lower symmetry strains the crystal by up to 0.5% and shifts atoms by up to 0.01 Å, which is averaged out in the structure that is given.", "It is a half-metal, with its gap in the minority spin. r²SCAN puts the filled 5f levels of plutonium too high and the empty ones too low, which can close a gap, and then makes its magnetic order and spin polarisation unreliable."]}}